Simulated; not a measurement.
{"formula": "La5Co2Au", "space_group": "I4/mcm", "property": "altermagnetism and spin splitting", "method": {"name": "r²SCAN", "program": "dft", "known_error": "Its classing of a given order agreed with a second analysis for all 137 antiferromagnets in our tests, so it is as sure as the calculated order and structure."}, "notes": ["The values leave out spin–orbit coupling.", "The remaining notes are on the crystal's structure and ground state.", "r²SCAN puts the magnetic metals Cr, Fe and Co too low in energy beside many of their compounds, so one that has been made can seem unstable, most of all where that element is among its competing phases.", "r²SCAN can give a metal moments that are too large, or that the real one lacks, and can choose the wrong order."], "caution": "The crystal's structure or ground state is in some doubt; see the notes after the results.", "structure": {"cell": {"a": 7.945, "c": 13.562}, "sites": [["La", "4c", 0, 0, 0], ["La", "16l", 0.16, 0.66, 0.1347], ["Co", "8h", 0.3682, 0.8682, 0], ["Au", "4a", 0, 0, 0.25]], "relaxed_in": "r²SCAN", "starting_structure": "a calculated one from the Alexandria database"}, "values": {"is_altermagnet": false, "largest_spin_moment_within_a_sphere_μB": 1.03, "best_other_order_less_best_altermagnet_meV_per_magnetic_atom": -31}, "ground_state": {"method": "r²SCAN", "program": "dft", "energy_above_hull_meV_per_atom": 68, "magnetic_order": "antiferromagnetic"}, "notes_on_the_results": {"notes": ["In the calculated order, spins are parallel out to 2.96 Å, and opposed in half of the Co–Co pairs at 4.39 Å and in all at 6.21 Å. The real crystal's pattern can be another.", "It isn't an altermagnet, since a translation takes one spin's atoms to the other's, which makes the two spins' bands the same at every k-point. Of the orders that were searched, the best altermagnet lies 31 meV per Co higher. That compares the best order of each sort on the structure and k-points of the search's rougher runs, and so leaves out what each gains by relaxing.", "The remaining notes are on the crystal's structure and ground state.", "In its magnetic order, a distortion strains the crystal by up to 0.6% and shifts atoms by up to 0.03 Å, which is averaged out in the structure that is given."]}}